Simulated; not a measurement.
{"formula": "Nb3VMn4", "space_group": "P4/mmm", "property": "magnetic moments under pressure", "method": {"name": "r²SCAN, from cells of slightly less and more volume with the shape and atoms relaxed, at 0 K", "program": "dft", "known_error": "In our tests of r²SCAN on three strongly magnetic metals, the net moment's fall with pressure was within 12% of the measured one in two of them, but three times too small in YFe₂, and in 29 crystals whose d ln m/d ln V was 1 or more, another meta-GGA found no magnetic order in half, and typically differed by a factor of two in the rest."}, "notes": ["r²SCAN can give V, Cr or Mn moments that are too large, or that the real metal lacks, and may then make it far too soft. In one test, on ten metals in which a third or more of the atoms were of those elements and had at least 1 μB, three bulk moduli were 24 to 43% below the measured ones, and the rest within 18%.", "The remaining notes are on the crystal's structure and ground state.", "r²SCAN can give a metal moments that are too large, or that the real one lacks, and can choose the wrong order."], "structure": {"cell": {"a": 3.034, "c": 12.528}, "sites": [["Nb", "1a", 0, 0, 0], ["Nb", "2g", 0, 0, 0.2442], ["V", "1b", 0, 0, 0.5], ["Mn", "2h", 0.5, 0.5, 0.1227], ["Mn", "2h", 0.5, 0.5, 0.3829]], "relaxed_in": "r²SCAN", "starting_structure": "a calculated one from the Alexandria database"}, "values": {"log_moment_slope_with_log_volume": 2.23, "hydrostatic_bulk_modulus_GPa": 138}, "ground_state": {"method": "r²SCAN", "program": "dft", "energy_above_hull_meV_per_atom": 76, "magnetic_order": "ferrimagnetic"}, "notes_on_the_results": {"notes": ["With 2% less and more volume (steps of 0.02 in ln V), and the shape and atoms relaxed, in the same magnetic order, the pressure changes by +2.74 and −2.78 GPa, which is a bulk modulus of 138 GPa. Each 1% of volume changes a by 0.20% and c by 0.60%.", "The integral of the spin density's size, which is 1.27 μB per atom, changes by −4.83% when squeezed and by +4.08% when stretched, so d ln m/d ln V is 2.23. The net moment changes by −0.192 and +0.130 μB per formula unit."]}, "run_times": {"this_property": ["r²SCAN relaxation in a fixed cell, 7 runs (8 atoms, 768 k-points, spin-polarised): from 9 s (1 step) to 26 s (4 steps) on 16 vCPUs, summing to 2.0 min."]}}